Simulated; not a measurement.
{"formula": "NaCu2AmF8", "space_group": "I422", "property": "Bader charges", "method": {"name": "r²SCAN+U (U = 3 eV on Cu), with Bader's analysis of the density", "program": "our DFT code", "known_error": "In our tests on over 100 crystals, our DFT code's and VASP's mean charges of an element differed by 0.01 e in the median, and by about 0.3 e at most, in perchlorates, where our DFT code's match a calculation with all the electrons."}, "notes": ["A Bader charge is not an oxidation state: in a salt it's usually smaller, and in an alloy it also counts how the atoms share the space.", "Our own script averages the atoms' charges, and gives any maximum of the density on a bond between two like atoms of a non-metal or metalloid to those atoms.", "The values leave out spin–orbit coupling.", "The remaining notes are on the crystal's structure and ground state.", "Nearly all the compounds of Am from which the hull is built are copies of like elements' compounds, so a missing competing phase is likelier than usual.", "A partly filled 5f shell has several states in r²SCAN, and a calculation can end in one that is up to 0.1 eV per atom above the lowest, with another gap and another ranking of the magnetic orders. In our tests against measurement, r²SCAN bound trivalent americium too weakly, by about 0.8 eV for each Am atom, and tetravalent by 0.4. So it can make americium divalent where it really isn't.", "The ground state's moments on americium are the spins alone, without the orbital moments that spin–orbit coupling brings. In trivalent americium, the usual kind, the orbital moment cancels the spin, so americium may really have no moment.", "r²SCAN puts the filled 5f levels of americium too high and the empty ones too low, so the real gap may be much wider than r²SCAN's, as it was by 1.5 to 2 eV in our tests of three dioxides.", "The ground state's two gaps alone don't show whether spin–orbit coupling has inverted the bands.", "With spin–orbit coupling a gap in r²SCAN+U is usually too narrow, unless the bands are inverted, so it needn't be nearer the real one than the gap without.", "r²SCAN+U can choose the wrong magnetic order, or give one to a crystal that really has none."], "structure": {"cell": {"a": 5.42, "c": 10.466}, "sites": [["Na", "2a", 0, 0, 0], ["Cu", "4d", 0, 0.5, 0.25], ["Am", "2b", 0, 0, 0.5], ["F", "16k", 0.1766, 0.3171, 0.6245]], "relaxed_in": "r²SCAN+U (U = 3 eV on Cu)", "starting_structure": "a calculated one, made by putting other elements into a structure from the Materials Project or the Crystallography Open Database, with its cell estimated from like compounds, by learned potentials and a fit to DFT's volumes"}, "values": {"mean_charges_e": {"Na": 0.92, "Cu": 1.41, "Am": 2.36, "F": -0.76}, "mean_basin_volumes_Å3": {"Na": 8.0, "Cu": 10.2, "Am": 16.6, "F": 13.6}}, "ground_state": {"method": "r²SCAN+U", "program": "our DFT code", "energy_above_hull_meV_per_atom": 0, "magnetic_order": "ferrimagnetic"}, "run_times": {"this_property": ["Our DFT code, r²SCAN+U single point with Bader charges (12 atoms, 256 k-points, spin-polarised): 91 s on 4 vCPUs (Intel Xeon)."]}}